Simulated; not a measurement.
{"formula": "NiSO4", "space_group": "Cmcm", "property": "effective masses", "method": {"name": "r²SCAN+U without spin–orbit coupling or phonons, as the bare bands' conductivity masses, averaged over each edge's carriers at 300 K", "program": "The DFT code and BoltzTraP2 26.3.1", "known_error": "We have no test on magnets or on bands as narrow as its electrons', whose masses depend strongly on the functional and the U, and whose real carriers often hop as small polarons."}, "notes": ["A carrier's mass is the harmonic mean over directions.", "The distance to the next band is the least at one k-point, among the states within 0.1 eV of the edge.", "The moments are held in their order, which a real crystal may have lost at 300 K. Another order, even of nearly the same energy, can halve or double a heavy mass.", "Values are capped at 50 mₑ. A heavier mass is only rough, and the interpolation's noise can make it far too light.", "These masses can depend strongly on the U, and with the same U two codes differed by a quarter in one of our tests. Real carriers in such a crystal may hop as small polarons, which are left out.", "The remaining notes are on the crystal's structure and ground state.", "In our tests on oxides of divalent Mn or Ni, the gap in r²SCAN with a U was mostly too narrow, by up to 1.8 eV.", "r²SCAN+U can choose the wrong magnetic order, or give one to a crystal that really has none."], "values": {"electron_mass_mₑ": 5.6, "electron_masses_by_direction_mₑ": {"along a": 2.1, "along c": 16, "along b": "over 50"}, "electron_density_of_states_mass_mₑ": 13, "effective_density_of_conduction_states_at_300_K_per_cm3": 1.1e+21, "distance_to_the_next_conduction_band_of_its_spin_eV": 0.0, "hole_mass_mₑ": 1.8, "hole_masses_by_direction_mₑ": {"along a": 1.2, "along c": 2.2, "along b": 2.5}, "hole_density_of_states_mass_mₑ": 1.8, "effective_density_of_valence_states_at_300_K_per_cm3": 6e+19, "distance_to_the_next_valence_band_of_its_spin_eV": 0.23}, "structure": {"cell": {"a": 5.171, "b": 7.864, "c": 6.323}, "sites": [["Ni", "4a", 0, 0, 0], ["S", "4c", 0, 0.3516, 0.25], ["O", "8f", 0, 0.2516, 0.0564], ["O", "8g", 0.2352, 0.465, 0.25]], "relaxed_in": "r²SCAN+U (U = 2.4 eV on Ni)", "starting_structure": "a measured one from the Crystallography Open Database"}, "ground_state": {"method": "r²SCAN+U", "program": "dft", "energy_above_hull_meV_per_atom": 0, "magnetic_order": "antiferromagnetic"}, "notes_on_the_results": {"notes": ["Electrons: 2.14 mₑ along a, 15.5 along c and 1600 along b, with a harmonic mean of 5.64. Their density-of-states mass, with all bands and valleys, is 12.8 mₑ. At the edge's own wavevector, the next band of its spin lies 0.02 eV higher. Among the states within 0.1 eV of the edge, that vertical distance falls to zero.", "The magnetic cell is twice as large as the crystal's primitive cell. That folds the bands, so the next band can be the same one, brought from another wavevector."]}, "run_times": {"this_property": ["r²SCAN+U single point with band energies, 6 runs (24 atoms, 144 k-points, spin-polarised): from 15 s (bands at 1 k-point) to 2.1 min (bands at 267 k-points) on 16 vCPUs, summing to 5.6 min.", "BoltzTraP2, band interpolation and Boltzmann transport (24 atoms, 16 bands, 389 irreducible k-points): 7 s on 4 vCPUs (Intel Xeon).", "Together these used 90 vCPU-minutes."]}}